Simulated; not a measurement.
{"formula": "Ti3Au4Al2", "space_group": "P-3m1", "property": "orbital make-up of the electronic states", "method": {"name": "r²SCAN, with Löwdin's projections of the states", "program": "our DFT code", "known_error": "In our tests on 61 crystals, our DFT code and VASP agreed within 0.05 eV on a centre and 1 point on a share nine times in ten, but another choice of orbitals often changes a share by 10 to 60% of itself, and typically moves a centre by 0.1 eV, or by 0.3 for an early metal's d and 0.7 for a metal's p."}, "notes": ["Our DFT code projects the states on free atoms' orbitals, made orthogonal by Löwdin's method, and our own script averages over energy, so counts and shares are approximate.", "A shell's centre is the mean energy of the middle 80% of its filled states, over all its element's atoms, and its marks are the means around their 10% and 90% points. Its count includes its share of the bonds, so a formally empty shell has one too.", "Energies are from the Fermi level, and states are counted down to −12 eV, or −17 for Ti 3d and Al 3p. A shell may have gaps between its marks, so its centre is a mean and needn't be a level. Weight in a distant band can pull a mark far out, and the centre too.", "Densities of states are of both spins, and are converged to about 5%, except beside narrow peaks and in dips. Those at the Fermi level are averaged over about 0.1 eV, so beside a steep edge they take in its tail.", "The rest of the states lies in shells that aren't named, such as most elements' outer s, or in no orbital, as between the atoms. Most metals' empty p shells aren't projected on, so their neighbours' counts and shares take in part of that weight.", "These states are calculated without spin–orbit coupling, which would split Au 5d.", "The remaining notes are on the crystal's structure and ground state.", "r²SCAN can give a metal moments that are too large, or that the real one lacks, and can choose the wrong order."], "structure": {"cell": {"a": 4.523, "c": 8.435}, "sites": [["Ti", "1a", 0, 0, 0], ["Ti", "2d", "1/3", "2/3", 0.4309], ["Au", "2c", 0, 0, 0.3325], ["Au", "2d", "1/3", "2/3", 0.0963], ["Al", "2d", "1/3", "2/3", 0.7697]], "relaxed_in": "r²SCAN", "starting_structure": "a calculated one from the Alexandria database"}, "values": {"filled_shells": {"Ti 3d": {"electrons_per_atom": 2.9, "centre_eV": -2.01, "lower_mark_eV": -6.0, "upper_mark_eV": -0.3}, "Au 5d": {"electrons_per_atom": 9.6, "centre_eV": -5.62, "lower_mark_eV": -6.8, "upper_mark_eV": -3.9}, "Al 3p": {"electrons_per_atom": 2.8, "centre_eV": -3.76, "lower_mark_eV": -7.4, "upper_mark_eV": -0.8}}, "states_at_the_fermi_level_per_eV_per_atom": 0.43, "mean_states_per_eV_per_atom_in_ranges_from_the_fermi_level": {"−1.5 to 0 eV": 0.57, "−0.3 to 0 eV": 0.42, "0 to 0.3 eV": 0.5, "0 to 1.5 eV": 0.95}, "shares_at_the_fermi_level_percent": {"Ti 3d": 69, "Al 3p": 10, "Au 5d": 9, "the rest": 12}, "states_at_the_fermi_level_per_eV_per_atom_of_its_element": {"Ti 3d": 0.89, "Au 5d": 0.089, "Al 3p": 0.19}}, "ground_state": {"method": "r²SCAN", "program": "our DFT code", "energy_above_hull_meV_per_atom": 85, "magnetic_order": "ferromagnetic"}, "notes_on_the_results": {"notes": ["Within 1.5 eV of the Fermi level the density of states, per eV and atom and averaged over about 0.1 eV, is highest (1.32) at +0.75 eV. Within 1.5 eV of the Fermi level it is lowest (0.39) at −0.25 eV."]}, "run_times": {"this_property": ["Our DFT code, r²SCAN single point with density of states (9 atoms, 405 k-points, 2,312-point k-mesh for the density of states, spin-polarised): 1.7 min on 16 vCPUs (Intel Xeon)."]}}